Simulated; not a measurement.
{"fragment": "SiCl3N(CH3)2", "formula": "SiC2H6NCl3", "face": "CoSi₂(110)", "about": "Part of a network of reactions for the thermal atomic layer deposition of CoSi2 on itself. The slab was cut from the crystal at rev-vdW-DF2's lattice (a = 5.349 Å), and is 7.6 Å thick, with its lowest 60% of atoms held and Co and Si outermost. In rev-vdW-DF2 its surface energy is 16% above that of the lowest face that was tried, (111), at chemical potentials midway between those of the film's equilibria with its two neighbouring solids. In rev-vdW-DF2's tests of this slab with Cl, CO and an adatom, a finer k-mesh than the energies' moved an energy of adsorption by up to 0.03 eV (1.8%), a wider cell (where the site was the same) by 0.02 eV (1.3%), and more held layers by 0.03 eV (1.8%), where the percentages are of those energies' mean size.", "method": "Plane-wave PAW DFT. rev-vdW-DF2 made the structures and vibrations, from starts that learned potentials proposed, and r²SCAN+rVV10, optB88-vdW and RPBE are single points on those structures. optB88-vdW is close kin to rev-vdW-DF2, so their agreement shows little, and RPBE has no dispersion, so it binds large fragments too weakly. A star marks what is adsorbed. Each fragment is alone in its cell on a clean face, where a film that grows is crowded and rough. Energies are electronic, with no zero-point energy unless they say so. The slab is Co30Si60, with its lowest 54 atoms held, in a cell of 1.21 nm² by 27.5 Å, with a dipole correction. Its k-mesh is 2×2 shifted for structures and 3×3 shifted for energies, which are extrapolated from a Gaussian smearing of 0.2 eV. Each energy had a search for lower electronic states. rev-vdW-DF2's also tested for a magnet, and the other methods have spin only where it found one. Free molecules and solids were relaxed in rev-vdW-DF2 too, in cells and meshes of their own, and each method has one cutoff for them and the slab. Atoms count as bonded within 1.22 times the sum of their covalent radii plus 0.1 Å, and hollows of different stacking aren't told apart. Wavenumbers are with the slab held still, so by the reduced mass the stretch of a bond to one of its atoms is too low, by up to about half where that atom is much the lighter.", "search": "The learned potential PET-MAD relaxed 112 starts, which were made by bringing the free molecule down onto the face, so a form that lies behind a barrier isn't among them. It then tried 96 changes to the lowest. Another learned potential relaxed 144 more starts. DFT relaxed 5 of the proposed structures.", "known_errors": ["Against 9 binding energies of H, O and small molecules on Ru, Rh and Ir, derived from measurements, the mean absolute error was 0.33 eV (29% of the mean size) in rev-vdW-DF2, 0.49 (43%) in r²SCAN+rVV10, 0.33 (29%) in optB88-vdW and 0.29 (25%) in RPBE. In rev-vdW-DF2, all of them were too strong. RPBE's error is mostly that of NH₃ and two alkanes, which it binds too weakly or not at all. In rev-vdW-DF2, 7 differences between them of over 0.2 eV (0.61 on average) were 25% off, and 100% had the right sign. So rev-vdW-DF2 missed our pass mark (0.2 eV and 25%, with differences under 50% off and 85% right in sign). Trends between faces are barely tested. No measured case had a halogen, a precursor or a large ligand, or was on Mo or a compound.", "A random 75 early fragments were searched again, about three times as hard and from another seed. In rev-vdW-DF2 that found a state over 0.1 eV lower (3% of a mean formation energy) in 6 of them, by at most 0.8 eV. The larger ones among them had had about 50 to 65 starts on PET-MAD, where later ones have 112."], "adsorption_energy_eV": {"reaction": "SiCl3N(CH3)2(g) → SiCl3N(CH3)2*", "rev-vdW-DF2": -0.71, "r²SCAN+rVV10": -0.8, "optB88-vdW": -0.85, "RPBE": 0.38, "range": "1.23 eV, 180% of their mean size (0.14 eV without RPBE)", "signs": "differ, but only by RPBE's"}, "formation_energy_eV": {"reaction": "2 CH4(g) + NH3(g) + SiH4(g) + 3 HCl(g) → SiCl3N(CH3)2* + 6 H2(g)", "rev-vdW-DF2": -1.8, "r²SCAN+rVV10": -1.81, "optB88-vdW": -2.07, "RPBE": 0.19, "range": "2.26 eV, 154% of their mean size (0.27 eV without RPBE)", "signs": "differ, but only by RPBE's"}, "desorption": {"about": "Whole, by detailed balance with an ideal gas, assuming that every collision sticks with no barrier, on 15 sites a nm². It may react sooner. The adsorbate's atoms vibrate harmonically on a rigid slab, with imaginary modes and those under 50 cm⁻¹ raised to that, which understates the entropy of what is loosely bound.", "°C": [200, 300, 400], "rev-vdW-DF2_zero_point_change_on_adsorbing_eV": 0.01, "free_energy_of_adsorption_at_10_Pa_eV": {"rev-vdW-DF2": [0.63, 0.9, 1.16], "r²SCAN+rVV10": [0.54, 0.8, 1.07], "optB88-vdW": [0.49, 0.76, 1.02]}, "log10_rate_constant_per_s": {"rev-vdW-DF2": [10.5, 11.6, 12.4], "r²SCAN+rVV10": [9.5, 10.8, 11.7], "optB88-vdW": [9.0, 10.4, 11.4], "range": [1.5, 1.2, 1.0]}, "unbound_at_this_structure_or_too_weakly_bound_for_a_rate_in": ["RPBE"]}, "in_rev-vdW-DF2": {"bonded": "Cl to 1 Co", "bonds_to_the_slab_Å": {"Cl13–Co(s)": [2.56]}, "own_bonds_Å": {"C1–N5": 1.46, "N5–C6": 1.46, "N5–Si10": 1.69, "Si10–Cl11": 2.06, "Si10–Cl12": 2.04, "Si10–Cl13": 2.09}, "bader_charge_e": -0.02, "bader_charges_e": {"C1": 0.34, "N5": -1.49, "C6": 0.33, "Si10": 2.91, "Cl11": -0.73, "Cl12": -0.74, "Cl13": -0.72}, "work_function_eV": {"clean": 5.09, "with_it": 4.63}, "d_band_centre_of_the_bonded_atoms_when_clean_eV": -1.17, "largest_move_of_a_slab_atom_Å": 0.12, "wavenumbers_cm-1": "27 29 43 47 61 66 101 113 149 161 186 202 211 216 299 316 344 430 529 585 701 983 1052 1070 1119 1148 1277 1390 1405 1419 1431 1437 1461 2782 2901 2922 2948 3021 3035", "poses_and_their_eV_above_it_on_the_structures_mesh": [["Cl to 1 Co", 0.0], ["Cl to 1 Co", 0.04], ["no bond to the slab", 0.06], ["Cl to 1 Co", 0.08]], "structure_Å": "C1 0.00 0.00 3.40; H2 0.26 -0.64 2.54; H3 0.25 -0.54 4.33; H4 0.61 0.91 3.35; N5 -1.42 0.33 3.35; C6 -2.28 -0.85 3.34; H7 -2.07 -1.51 4.20; H8 -2.10 -1.44 2.41; H9 -3.35 -0.57 3.36; Si10 -2.06 1.84 3.75; Cl11 -2.67 2.02 5.71; Cl12 -0.74 3.33 3.34; Cl13 -3.82 2.16 2.67; Co(s) -3.54 2.12 0.12"}, "run_times": ["a search for a fragment's poses with the learned potential PET-MAD (103 atoms): 935 s on 16 vCPUs (Intel Xeon).", "relaxations with a learned potential, and not DFT (103 atoms): 30 s on one shared H100.", "rev-vdW-DF2 relaxation of a slab, 6 runs (90 to 103 atoms): 25 to 437 s each on 16 vCPUs (AMD EPYC, Intel Xeon).", "rev-vdW-DF2 single point on a slab, with a search for lower electronic states, 3 runs (90 to 103 atoms): 54 to 509 s each on 16 vCPUs (AMD EPYC, Intel Xeon).", "r²SCAN+rVV10 single point on a slab, with a search for lower electronic states, 2 runs (90 to 103 atoms): 244 to 262 s each on 16 vCPUs (AMD EPYC, Intel Xeon).", "optB88-vdW single point on a slab, with a search for lower electronic states, 2 runs (90 to 103 atoms): 79 to 86 s each on 16 vCPUs (AMD EPYC).", "RPBE single point on a slab, with a search for lower electronic states, 2 runs (90 to 103 atoms): 63 to 65 s each on 16 vCPUs (AMD EPYC).", "rev-vdW-DF2 force constants of an adsorbate by finite differences in the DFT code, 3 runs (103 atoms): 455 to 548 s each on 16 vCPUs (AMD EPYC, Intel Xeon)."]}